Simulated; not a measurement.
{"formula": "Ti6Co2Pt", "space_group": "Immm", "property": "Bader charges", "method": {"name": "r²SCAN, with Bader's analysis of the density", "program": "our DFT code", "known_error": "In our tests on over 100 crystals, our DFT code's and VASP's mean charges of an element differed by 0.01 e in the median, and by about 0.3 e at most, in perchlorates, where our DFT code's match a calculation with all the electrons."}, "notes": ["Sites are numbered by element in the order of the structure's list, and are given only where an element's atoms differ by 0.05 e or more.", "A Bader charge is not an oxidation state: in a salt it's usually smaller, and in an alloy it also counts how the atoms share the space.", "Our own script averages the atoms' charges, and gives any maximum of the density on a bond between two like atoms of a non-metal or metalloid to those atoms.", "Electrons between the atoms, as in an electride, count as an atom's unless the density has a maximum there.", "The values leave out spin–orbit coupling.", "The remaining notes are on the crystal's structure and ground state.", "r²SCAN puts the magnetic metals Cr, Fe and Co too low in energy beside many of their compounds, so one that has been made can seem unstable, most of all where that element is among its competing phases."], "values": {"mean_charges_e": {"Ti": 1.08, "Co": -1.86, "Pt": -2.78}, "charges_of_unlike_sites_e": {"Ti1": 1.07, "Ti2": 1.0, "Ti3": 1.18, "Co1": -1.63, "Co2": -2.1, "Pt1": -2.44, "Pt2": -3.11}, "mean_basin_volumes_Å3": {"Ti": 12.1, "Co": 18.3, "Pt": 28.5}}, "structure": {"cell": {"a": 8, "b": 8.155, "c": 8.427}, "sites": [["Ti", "8l", 0, 0.2118, 0.1745], ["Ti", "8m", 0.2953, 0, 0.2398], ["Ti", "8n", 0.3138, 0.2916, 0], ["Co", "4e", 0.152, 0, 0], ["Co", "4i", 0, 0, 0.3575], ["Pt", "2b", 0, 0.5, 0.5], ["Pt", "2d", 0.5, 0, 0.5]], "relaxed_in": "r²SCAN", "starting_structure": "a calculated one from the Alexandria database"}, "ground_state": {"method": "r²SCAN", "program": "our DFT code", "energy_above_hull_meV_per_atom": 116, "magnetic_order": "none"}, "run_times": {"this_property": ["Our DFT code, r²SCAN single point with Bader charges (18 atoms, 7×7×7 k-mesh): 60 s on 16 vCPUs (Intel Xeon)."]}}